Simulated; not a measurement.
{"formula": "V5Co", "space_group": "Cmmm", "property": "electric field gradients and quadrupole couplings", "method": {"name": "r²SCAN", "program": "dft", "known_error": "In our tests on 74 crystals, none a known magnet or with a U, 83 quadrupole couplings lay typically 10% from the measured ones, but small ones can be far off, and in four salts with nearly degenerate d orbitals Fe's Mössbauer splittings were mostly 1.6 to 3 times too large."}, "notes": ["The gradients are for atoms at rest. Vzz is the tensor's principal value of largest size. A coupling is the size of eQVzz/h, for the isotope's tabulated quadrupole moment Q (Stone, IAEA, INDC(NDS)-0833, 2021). A site's number counts its element's sites in the structure's order.", "The gradients are those of the magnetic state, whose order, uneven filling of the orbitals or slight distortion can give a site a gradient or an asymmetry that the structure's symmetry forbids. Where it makes a site's atoms differ, the largest is given. An NQR line leaves out the hyperfine field of that order, which would split it.", "The remaining notes are on the crystal's structure and ground state.", "r²SCAN puts the magnetic metals Cr, Fe and Co too low in energy beside many of their compounds, so one that has been made can seem unstable, most of all where that element is among its competing phases.", "r²SCAN can give a metal moments that are too large, or that the real one lacks, and can choose the wrong order."], "caution": "Some of these results are doubtful; see the notes after them.", "structure": {"cell": {"a": 2.953, "b": 12.288, "c": 4.201}, "sites": [["V", "2a", 0, 0, 0], ["V", "4i", 0, 0.3331, 0], ["V", "4j", 0, 0.1631, 0.5], ["Co", "2c", 0.5, 0, 0.5]], "relaxed_in": "r²SCAN", "starting_structure": "a calculated one from the Alexandria database"}, "values": {"sites": {"V1": {"Vzz_1e21_V_per_m2": -0.73, "asymmetry": 0.38, "Vzz_axis": "along a", "isotope": "51V", "quadrupole_coupling_size_MHz": 0.923, "highest_NQR_line_MHz": 0.195}, "V2": {"Vzz_1e21_V_per_m2": -1.76, "asymmetry": 0.38, "Vzz_axis": "along a", "isotope": "51V", "quadrupole_coupling_size_MHz": 2.21, "highest_NQR_line_MHz": 0.466}, "V3": {"Vzz_1e21_V_per_m2": 0.3, "asymmetry": 0.46, "Vzz_axis": "along b", "isotope": "51V", "quadrupole_coupling_size_MHz": 0.373, "highest_NQR_line_MHz": 0.078}, "Co": {"Vzz_1e21_V_per_m2": 3.23, "asymmetry": 0.75, "isotope": "59Co", "quadrupole_coupling_size_MHz": 32.8, "highest_NQR_line_MHz": 6.61}}}, "ground_state": {"method": "r²SCAN", "program": "dft", "energy_above_hull_meV_per_atom": 22, "magnetic_order": "ferrimagnetic"}, "notes_on_the_results": {"notes": ["By Löwdin's projections, V1's d orbitals hold 4.01 electrons, and dxy + dx²−y² − (dxz + dyz)/2 − dz² is −0.01, with z along the axis of Vzz; V2's d orbitals hold 4.08 electrons, and dxy + dx²−y² − (dxz + dyz)/2 − dz² is −0.02, with z along the axis of Vzz; V3's d orbitals hold 4.01 electrons, and dxy + dx²−y² − (dxz + dyz)/2 − dz² is +0.09, with z along the axis of Vzz. These counts move charge from anions to cations, so they compare only between sites with like neighbours, and to about 0.03 electron. A positive imbalance makes Vzz more positive, but uneven p orbitals, which aren't counted, often outweigh it.", "At Co, a coarser mesh of k-points may change the gradient by up to a quarter, or by 0.04 × 10²¹ V/m² where it is small."]}, "run_times": {"this_property": ["r²SCAN single point with electric field gradients, 2 runs (6 atoms, spin-polarised): 40 s (2,352 k-points) and 1.9 min (5,390 k-points) on 16 vCPUs (AMD EPYC).", "r²SCAN single point (6 atoms, 1,120 k-points, spin-polarised): 73 s on 4 vCPUs (AMD EPYC).", "Together these used 45 vCPU-minutes."]}}